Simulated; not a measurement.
{"formula": "Ti2GeN", "space_group": "P6_3/mmc", "property": "electron–phonon coupling and superconductivity", "method": {"name": "Harmonic phonons and their coupling to the electrons by linear response in r²SCAN, without spin–orbit coupling, and then the isotropic Eliashberg equations, with an assumed μ* of 0.13, the conventional value (arXiv:cond-mat/9604124), which we take at the phonons' root mean square energy", "program": "dft", "known_error": "In our tests on 39 superconductors it gave 0.3 to 5.5 times the measured transition temperature, and typically 1.3 times, on 20 its λ was typically 1.5 times the value inferred from experiment, and a few metals that hardly superconduct, or don't, got transitions of up to 12 K."}, "notes": ["The mesh of phonons stands for a supercell 12 Å wide. The electrons' smearing of 0.4 eV, with which the phonons were calculated, can hide a weak charge-density wave. For the sums over the Fermi surface, the phonons and their coupling were interpolated onto a much denser mesh.", "Our own script gets the gap at 0 K, which is Δ and not 2Δ, from the isotropic transition by Mitrović's fit, the coherence length from that gap, and the penetration depth from λ and the plasma energy, as means over directions for a crystal without defects."], "caution": "Some of these results are doubtful; see the notes after them.", "values": {"electron_phonon_coupling_lambda": 0.46, "lambda_by_the_element_that_moves": {"Ti": 0.25, "Ge": 0.14, "N": 0.07}, "three_lowest_branches_share_of_lambda_percent": 20, "most_strongly_coupled_share_of_the_zone_that_gives_half_of_lambda_percent": 44, "superconducting_temperature_K": 1.3, "superconducting_temperature_at_other_mu_star_K": {"0.10": 2.4, "0.16": 0.58}, "superconducting_temperature_anisotropic_K": 1.8, "superconducting_temperature_by_mcmillans_formula_K": 1.5, "superconducting_temperature_by_allen_and_dynes_formula_K": 1.6, "superconducting_gap_meV": 0.2, "gap_spread_percent": 81, "london_penetration_depth_nm": 46, "coherence_length_nm": 380, "sommerfeld_coefficient_with_phonon_enhancement_mJ_per_K2_per_mol_of_formula_units": 6.7, "states_of_both_spins_at_fermi_level_per_eV_per_atom": 0.48, "plasma_energy_eV": 5.2, "root_mean_square_fermi_speed_1e6_m_per_s": 0.52, "coupling_weighted_logarithmic_mean_phonon_energy_meV": 28, "coupling_weighted_root_mean_square_phonon_energy_meV": 37, "lambda_times_mean_square_phonon_energy_meV2": 630, "phonon_energy_below_which_half_of_lambda_lies_meV": 29, "highest_phonon_energy_meV": 72}, "structure": {"cell": {"a": 3.025, "c": 12.86}, "sites": [["Ti", "4f", "1/3", "2/3", 0.5895], ["Ge", "2c", "1/3", "2/3", 0.25], ["N", "2a", 0, 0, 0]], "relaxed_in": "r²SCAN", "starting_structure": "a calculated one from the Alexandria database"}, "ground_state": {"method": "r²SCAN", "program": "dft", "energy_above_hull_meV_per_atom": 24, "magnetic_order": "none"}, "notes_on_the_results": {"notes": ["The anisotropic transition temperature is from equations that let the gap vary over the Fermi surface, and follow the density of states away from the Fermi level. At a quarter of that temperature, the middle 90% of the states at the Fermi level have gaps of 0.13 to 0.32 meV, a spread of 81% of their mean.", "With an eighth of the points on the mesh for the Fermi surface, λ comes out 1% lower, and the transition within 0.1 K. The full mesh's density of states is within 3% of the converged one. The phonons' own mesh wasn't refined. At q = (0, 0, 0.5) and q = (0.5, 0, 0.5) in the reciprocal axes of the cell that is given, where a distortion would double the primitive cell, the phonons are merely interpolated, so an instability there could be missed."]}, "run_times": {"this_property": ["r²SCAN single point, 2 runs (8 atoms): 7 s (128 k-points) and 9 s (1,024 k-points) on 4 vCPUs (Intel Xeon).", "r²SCAN relaxation (8 atoms, 432 k-points, 5 steps): 14 s on 4 vCPUs (Intel Xeon Platinum 8488C).", "r²SCAN DFPT electron–phonon coupling with its ground state, Boltzmann resistivity and Eliashberg equations (8 atoms, 432 k-points, 16-point q-mesh, 8,192-point fine k- and q-mesh): 23 min on 60 vCPUs (AMD EPYC).", "Together these used 23 vCPU-hours."]}}